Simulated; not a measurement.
{"formula": "Ca2IrSn8", "space_group": "P4/mmm", "property": "optical response and colour of a metal", "method": {"name": "r²SCAN", "program": "dft", "known_error": "In our tests on 21 metals, its reflectance near 633 nm missed the measured one by 4 percentage points in the median, but by 19 to 28 in copper, TiN and AuAl₂, and in an earlier test by 38 in VN."}, "notes": ["The spectrum is that of independent particles, without local fields or spin–orbit coupling. The free electrons' damping isn't calculated, but taken as 0.1 eV. The transitions between bands are smeared by 0.1 eV, and their lifetimes, which would smooth peaks and dips, are left out.", "A reflectance is a flat surface's at normal incidence, and the colour is that of its mirror reflection in daylight. They and ε are means over polarisations. The film is free-standing and has that mean ε, and the sunlight is AM1.5G. The sphere is far smaller than the wavelength, and a value for a range is a mean over photon energy.", "The lowest plasmon is taken as the first energy at which ε₁ rises through zero with an ε₂ under 2, or under 5 if that zero is sharp. The strongest peak of energy loss can lie far higher. Over 8 eV ε₁ often grazes zero, so the plasmon can be many eV wide, and another zero could have counted. Its energy hasn't been tested against measurement.", "The remaining notes are on the crystal's structure and ground state.", "r²SCAN puts grey tin, the reference for Sn, about 0.1 eV per atom too far below white tin, the metal (against the real difference in Mehl et al., arXiv:2010.07168). So a metal's formation energy can be about 0.1 eV too high for each Sn atom, as our fit to measured intermetallics also finds, with a wide scatter. That changes its energy above the hull only where elemental Sn is a competing phase."], "values": {"unscreened_plasma_energy_of_free_electrons_eV": 3.52, "least_unscreened_plasma_energy_over_polarisations_eV": 2.81, "polarisation_of_plasmon_and_onset": "across c", "lowest_plasmon_eV": 13.61, "interband_onset_eV": null, "reflectance_percent": {"450 nm": 64, "550 nm": 70, "633 nm": 71, "650 nm": 71}, "permittivity_at_633_nm": {"ε1": -16, "ε2": 28}, "interband_ε2": {"0.5 eV": 108, "0.75 eV": 101, "1 eV": 78, "1.25 eV": 58, "1.5 eV": 42, "2 eV": 27, "3 eV": 13, "5 eV": 5.9}, "plasmonic_quality_−ε1/ε2_at_633_nm": 0.6, "colour_CIELAB": {"L*": 87, "a*": -1, "b*": 5, "C*": 5}, "sunlight_absorbed_by_an_opaque_piece_percent": 28, "daylight_through_a_10_nm_film_percent": 17, "width_of_hyperbolic_range_eV": 0.0, "absorption_of_a_small_sphere_in_water_um2_per_um3": {"400 to 700 nm": 12, "700 to 1350 nm": 2.7}, "mean_interband_ε2_from_800_to_2500_nm": 75}, "structure": {"cell": {"a": 4.692, "c": 12.58}, "sites": [["Ca", "2g", 0, 0, 0.3069], ["Ir", "1a", 0, 0, 0], ["Sn", "2e", 0, 0.5, 0.5], ["Sn", "2h", 0.5, 0.5, 0.3044], ["Sn", "4i", 0, 0.5, 0.1209]], "relaxed_in": "r²SCAN", "starting_structure": "a calculated one from the Alexandria database"}, "ground_state": {"method": "r²SCAN", "program": "dft", "energy_above_hull_meV_per_atom": 85, "magnetic_order": "none"}, "notes_on_the_results": {"notes": ["The free electrons' plasma energy is 3.52 eV (3.8 across c and 2.8 along c). The plasmon is given for light polarised across c, where the crystal conducts best. With the transitions between bands, the lowest plasmon lies at 13.61 eV, where that polarisation's ε₁ rises through zero and ε₂, with the free electrons' part, is 0.36.", "For light polarised across c, the ε₂ of the transitions between bands is already over 1 at 0.3 eV, the lowest energy that is looked at, so no onset is given. A clear window, in which it stays under 1 just above the plasmon, is looked for only where the plasmon lies under 5 eV.", "At 633 nm, depending on the polarisation, it reflects 68% across c and 75% along c, a contrast of 7 points.", "The absorption of a small sphere of it in water has no strong, clear peak between 0.5 and 5 eV, but rises to 89 μm² per μm³ by 5 eV. The sphere's plasmon needs ε₁ near −3.5 and a small ε₂.", "From 0.3 eV, the lowest energy that is looked at, to 1.10 eV, ε₁ is negative for one polarisation and positive for another. But to count as hyperbolic it has to be larger in size than ε₂ in both, and no such range is 0.05 eV wide. Within that stretch it comes nearest at 0.84 eV, where ε is −27 + 91i across c and 27 + 95i along c."]}, "run_times": {"this_property": ["r²SCAN single point with independent-particle optics (11 atoms, 256 k-points, 128-point k-mesh for the optics, 168 bands, k·p interpolation between the k-points): 4.3 min on 4 vCPUs (Intel Xeon)."]}}